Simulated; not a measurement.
{"property": "core-level binding energies and their shifts (XPS)", "surface": "bare monoclinic HfO₂(-111)", "species": "CO (carbon monoxide), adsorbed whole. Its C is bonded to 1 Hf of the surface.", "structure_from": "r²SCAN+rVV10 in our DFT code relaxed it, after a search with a learned potential. It's the lowest structure found in which the adsorbate stays whole, and its reactions, which may lead lower, weren't searched for. In that functional it lies at -0.62 eV from the clean slab and the free adsorbate.", "series": ["Core levels after adsorption of light diatomic gases on bare monoclinic HfO₂(-111), changing the molecule", "Core levels after adsorption of CO on bare oxides, changing the oxide", "Core levels after adsorption of CO on bare HfO₂, changing its form and face", "Core levels after adsorption of CO on monoclinic HfO₂(-111), changing how the surface is ended"], "slab": "The slab was cut from the bulk crystal, with 3 trilayers, of which the lowest is held. Its back is bare and relaxed. Here its cell has 73 O, 36 Hf and C in all, on 1.31 nm², which makes 0.76 of the added species per nm².", "definition": "A binding energy is the energy that takes one electron out of that atom's core shell, with the other electrons relaxed and the nuclei held, as in the main line of an X-ray photoelectron spectrum (XPS). It counts from the clean face's vacuum level, with the substrate's own lines held where they are on the clean face, as spectra are aligned in practice. A measured spectrum counts from the sample's Fermi level, and so lies several eV lower, so it's the distances between the lines here, the substrate's included, that compare with one. A shift is this line less the other, so that a positive one is a higher binding energy. Its initial-state part is the change in the depth of the shell's Kohn–Sham level without a hole, and its final-state part is the rest, which is negative where the hole is better screened. Satellites, multiplets and vibrations are left out.", "method": "Plane-wave PAW DFT in VASP 6.6.1, in r²SCAN, HSE06 and PBEsol, all on that one structure, with a cutoff of 450 eV, real-space projectors, Gaussian smearing of 0.05 eV, the Γ point, and the Coulomb kernel cut off across the vacuum. The PAW files are O, Hf_sv_GW and C. Each energy is the difference of two self-consistent total energies, with and without the hole (ΔSCF). The hole is spherical and has no spin, and the rest of the core is frozen. The runs have no spin. The electron leaves the slab. Our own classical correction turns the thin slab, with a hole in every cell, into a thick solid with one hole. It treats the hole as a charge in a layered dielectric (after Komsa and Pasquarello, Phys. Rev. Lett. 110, 095505, 2013), whose permittivity is the slab's own answer to a field in r²SCAN. With a hole the bands' fillings are held, with few or no empty bands, so VASP's warnings of too few bands and of their order are expected. The energy is minimised until a step gains under 3 meV, or for at most 16 steps (twice, if those still gain over 30), in PBEsol from the ground state's orbitals, and then in each other functional from the last one's. That aims at the state which grows out of the ground state, though where the hole pulls an empty level down, electrons can drift into it. Charges are Bader's, from critic2, and count the hole's own. They're only a rough guide to a shift, since a hole makes its atom's basin swell, and the border between two atoms of one element moves easily. So a species' gain of Bader electrons overstates what the hole draws from the slab, most of all where its atom is bonded to the surface. A bond here is a distance within about 0.4 Å of the sum of two covalent radii.", "scale": "The calculation gives only differences, so each functional is made to match one measured line of each element, which no shift depends on: C 1s at 290.84 eV in CH4 gas (as given by Wang and Chong, 2025); O 1s at 539.9 eV in H2O gas (as given by Ozaki et al., 2016); Hf 4f7/2 at 14.2 eV from the Fermi level in hafnium (as given by the X-Ray Data Booklet), with HSE06 made to match r²SCAN on HfCl4 gas instead. ", "known_errors": "Our lab check was on OH, water and small molecules on oxides, half of them on TiO₂. r²SCAN missed 14 measured shifts between two lines of one element in one sample by 0.30 eV on average, or 11% of their mean size (HSE06 by 0.31 eV and PBEsol by 0.29 eV), and by 1.1 at most, and had the right sign in 14 of the 14 of 0.2 eV or more. It missed 4 distances between lines of unlike elements by 0.34 eV on average, or 0.16% (HSE06 by 0.26 eV and PBEsol by 0.53 eV), and by 0.5 at most. That met our own marks. It had no case like this one, with such a species on this sort of substrate, so these values' errors may be larger. A transition metal's own line in a compound is less sure: r²SCAN missed 6 measured shifts of Ti, Cr, Fe and Co between gases by 0.45 eV on average, or 18% (HSE06 by 0.30 eV). The scale of Hf is set in a metallic crystal, and carries over to other materials less well. On such scales r²SCAN's binding energies of gases were off from measurements by -0.1 to +0.1 eV for Sn, -1.2 to -0.3 eV for Ti, -1.1 to -0.3 eV for Cr, +0.3 to +0.4 eV for Fe and +0.2 to +0.9 eV for Co (at most 0.3%), and no other element was tested. A distance between such a line and another element's has that error too, and shifts between like compounds should be surer. On the molecules by which we chose the PAW files, r²SCAN's shifts differed on average from those of all-electron PySCF, whose whole core relaxes, by 0.05 eV for C (1%; 10 molecules; 0.03 eV in the final-state part alone), 0.03 eV for O (2%; 8 molecules; 0.05 eV in the final-state part alone) and 0.04 eV for Hf (2%; 3 molecules; 0.25 eV in the final-state part alone). In tests on a few insulators and semiconductors, a line moved by 0.03 eV on average and 0.16 at most with the holes twice as far apart, at the same coverage (21 holes, in PBEsol); by 0.03 eV on average and 0.10 at most with a thicker slab (9 holes, in PBEsol); by 0.01 eV on average and 0.08 at most with a finer k-mesh (15 holes, in PBEsol); by 0.03 eV on average and 0.13 at most with a cutoff of 600 eV and exact projectors (9 holes, in r²SCAN). Between our thin slabs of one compound, the distance of the substrate's own lines from each other varies by up to about 0.4 eV (0.7 in SrTiO₃). No shift of a surface species from a free molecule was checked against measurements, and such a one also has the error of the face's vacuum level. The lines are for this coverage, and include the field of the species in the other cells. In three PBEsol tests outside metals, a quarter of the coverage moved a line by 0.14 to 0.37 eV, or 14 to 27% of the species' change to the vacuum level. A line also depends on its structure: bonds 0.02 Å shorter moved one molecule's Hf 4f by 0.22 eV.", "substrate": {"about": "Its own lines are of a hole on one atom near the clean slab's middle, which is only 4 Å under its outermost atoms, moved by their initial-state shifts to the mean of that element's atoms there.", "binding_energy_eV": {"Hf 4f7/2": {"r²SCAN": 21.57, "HSE06": 21.54, "PBEsol": 21.24}, "O 1s": {"r²SCAN": 535.48, "HSE06": 535.48, "PBEsol": 535.65}}, "standard_deviation_of_those_atoms'_levels_in_r²SCAN_eV": {"Hf": 0.1, "O": 0.33}, "electronic_permittivity_in_the_slab's_middle_in_r²SCAN": 4.5, "change_of_the_vacuum_level_from_the_clean_face's_in_r²SCAN_eV": -0.18}, "lines": [{"line": "C 1s", "atom": "C1", "which_is": "C in CO, bonded to O, and to Hf of the surface", "atoms_like_it_with_itself": 1, "bond_lengths_ang": {"O": [1.12], "surface Hf": [2.5]}, "height_over_the_clean_face's_outermost_heavy_atom_ang": 1.3, "rerun": "So r²SCAN and HSE06 were run again from r²SCAN's own ground state, which stops sooner, with less of that transfer, and those are the values here. Where a transfer is real, the first value may be the better one. PBEsol's correction for the images takes the new dipole too. At first r²SCAN gave 293.70 eV.", "doubt": "Its energy was slow to settle, probably as electrons drifted into a level that the hole pulls down. So every functional's value may include some or all of that transfer, and a measured line may be split, or lie higher. ", "binding_energy_eV": {"r²SCAN": 294.1, "HSE06": 294.74, "PBEsol": 293.74}, "shifts": [{"from": "free CO's C bonded to O", "eV": {"r²SCAN": -2.24, "HSE06": -1.78, "PBEsol": -2.65}, "initial-state_part_in_r²SCAN_eV": 1.13, "final-state_part_in_r²SCAN_eV": -3.37}], "in_r²SCAN": {"bader_charge_without_and_with_the_hole_e": [1.12, 0.79], "species'_gain_of_bader_electrons_with_the_hole": 0.62, "correction_for_the_hole's_images_already_included_eV": 2.41}}, {"line": "O 1s", "atom": "O2", "which_is": "O in CO, bonded to C", "atoms_like_it_with_itself": 1, "bond_lengths_ang": {"C": [1.12]}, "height_over_the_clean_face's_outermost_heavy_atom_ang": 2.3, "doubt": "Its energy was slow to settle, probably as electrons drifted into a level that the hole pulls down. So every functional's value may include some or all of that transfer, and a measured line may be split, or lie higher. ", "binding_energy_eV": {"r²SCAN": 540.75, "HSE06": 541.09, "PBEsol": 540.61}, "shifts": [{"from": "the substrate's own line", "eV": {"r²SCAN": 5.27, "HSE06": 5.6, "PBEsol": 4.96}, "initial-state_part_in_r²SCAN_eV": 3.75, "final-state_part_in_r²SCAN_eV": 1.52}, {"from": "free CO's O bonded to C", "eV": {"r²SCAN": -1.9, "HSE06": -1.52, "PBEsol": -2.13}, "initial-state_part_in_r²SCAN_eV": 0.9, "final-state_part_in_r²SCAN_eV": -2.8}], "in_r²SCAN": {"bader_charge_without_and_with_the_hole_e": [-1.11, -0.64], "species'_gain_of_bader_electrons_with_the_hole": 0.51, "correction_for_the_hole's_images_already_included_eV": 2.48}}, {"line": "Hf 4f7/2", "atom": "Hf3", "which_is": "surface Hf bonded to 6 O, and to C of the species", "atoms_like_it_with_itself": 1, "bond_lengths_ang": {"O": [2.05, 2.08, 2.11, 2.15, 2.23, 2.27], "species C": [2.5]}, "height_over_the_clean_face's_outermost_heavy_atom_ang": -1.1, "binding_energy_eV": {"r²SCAN": 21.83, "HSE06": 21.82, "PBEsol": 21.48}, "shifts": [{"from": "the substrate's own line", "eV": {"r²SCAN": 0.26, "HSE06": 0.29, "PBEsol": 0.24}, "initial-state_part_in_r²SCAN_eV": 0.17, "final-state_part_in_r²SCAN_eV": 0.09}], "in_r²SCAN": {"bader_charge_without_and_with_the_hole_e": [2.63, 2.76], "correction_for_the_hole's_images_already_included_eV": 2.17}}], "agreement_of_the_functionals": {"shifts_whose_sign_they_agree_on": 4, "shifts_whose_sign_they_disagree_on": 0, "their_mean_span": "0.54 eV, or 22% of the shifts' mean size"}, "clean_face's_top_atoms'_binding_energies_in_r²SCAN_eV": ["O bonded to 2 Hf, 0.0 Å deep: 534.35", "Hf bonded to 6 O, 1.4 Å deep: 21.67", "O bonded to 3 Hf, 0.5 Å deep: 535.17", "Hf bonded to 7 O, 1.4 Å deep: 21.33", "O bonded to 4 Hf, 2.2 Å deep: 535.37", "O bonded to 3 Hf, 1.0 Å deep: 535.04", "O bonded to 3 Hf, 2.5 Å deep: 535.28"], "structure": {"about": "In Å, with z along the outward normal. The atoms with lines are numbered, and the rest of the species and the slab's nearest atoms follow.", "cell_ang": [[11.87, 0.0, 0.0], [-4.945, 11.033, 0.0], [0.0, 0.0, 22.0]], "atoms": ["C1 0.00 0.00 0.00", "O2 0.27 0.33 1.04", "Hf3 -0.54 -0.42 -2.41", "O -0.48 -0.76 -4.43", "O -1.74 -1.98 -1.75", "O 1.49 0.16 -2.48", "O 0.70 -2.16 -2.24", "O -2.56 0.05 -3.22", "O -1.15 1.69 -1.84", "O 1.58 2.62 -1.30", "Hf -3.59 -1.85 -2.73", "Hf 2.61 -1.63 -2.76", "Hf -2.22 0.11 -5.32", "Hf -0.58 -3.84 -2.21", "Hf -3.00 2.06 -2.75"]}, "run_times": ["the ground state of a slab in VASP, in PBEsol and then r²SCAN and then HSE06, with its answer to a field (110 atoms): 2,041 s on 16 vCPUs (AMD EPYC).", "a core hole of a slab in VASP, in PBEsol and then r²SCAN and then HSE06, 3 runs (110 atoms): 2,337 to 2,656 s each on 16 vCPUs (AMD EPYC).", "a core hole of a slab in VASP, in r²SCAN and then HSE06 (110 atoms): 1,654 s on 16 vCPUs (Intel Xeon)."]}